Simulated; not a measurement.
{"what": "Modifying a surface, as before an etch: added HCl, on Si₀.₅Ge₀.₅(100)-(2×1), with one H on each dimer atom", "coverage": "6 HCl molecules in the cell, which is 4.9 per nm², or 3/4 for each (1×1) cell of the unreconstructed face", "series": "The coverage changes, through 1, 2, 3, 4 and 6 in the cell.", "method": "Plane-wave PAW DFT in our DFT code, with a smooth cutoff centred on 570 eV, a Γ-centred 3×3 mesh, a dipole correction, and Gaussian smearing of 0.02 eV, extrapolated to zero. Slabs and gases were relaxed in r²SCAN+rVV10. RPBE, rev-vdW-DF2 and HSE06 are single points on the r²SCAN+rVV10 structures and lattice, and of those only rev-vdW-DF2 has dispersion. The cell keeps the untreated lattice, so a modified layer can be strained. Energies have no zero-point, thermal or spin–orbit terms, and none is a barrier. Each slab's energy had a search for lower electronic states, spin-polarised ones included (a lighter one in HSE06). Each gas is the lowest of a few shapes, in each functional's own lowest spin, which needn't be the measured ground state.", "starting_surface": "Ge₂₈H₂₄Si₂₈, over 122.5 Å². The slab was cut from the bulk crystal, with 7 atomic layers and an H-capped back. The lowest 2 layers and their H are held. The alloy is one random arrangement, with each layer half Ge and every dimer Si–Ge, whereas Ge gathers at a real face.", "search": "Basin hopping with short anneals, on the learned potentials PET-MAD-XS and PET-MAD-S (1.6), which have no spin, tried 13,200 structures, with the added atoms on the surface, in its bonds and beneath it. From the lowest, 200 more were tried on another learned potential. In at least one round the lowest there didn't count, as part of its layer had come off or stood too high. The lowest structures at a neighbouring coverage (after a further search) and with other added elements were also tried here, first on a learned potential. The structure shown was missed by this coverage's own search, and found by a further search from a neighbouring coverage's lowest. The surface's own atoms could move, but none was added or lost. A structure didn't count if a molecule had come off (but for a hydride that hydrogen bonds hold), if two like added atoms had bonded, if one lay among the held atoms, or if it stood over 6 Å above the starting top. In a rebuilt layer Si and Ge could change places, so its mean, and its step from a plain overlayer, can include that gain. DFT calculated 24 of them and relaxed 22, with PET-MAD-S choosing the optimiser's steps. The lowest in this cell needn't be the real surface's form, nor one that it can reach.", "known_errors": "This kind's check against measurements passed for structures, and missed for energies and levels. In r²SCAN+rVV10, 25 bond lengths of adatoms on metals, Si and Ge were off by a mean 1.3% (0.03 Å), and the commonest site was right in all 30 layers, though for I on Ni(100) the lowest structure was a rebuilt one, and not the measured overlayer. It overbound H, O, Cl and I on metals by a mean 12% of the bond to the free atom (0.41 eV in 14 cases, against a mark of 8%), and by 28% in the four with a halogen. On those 14, rev-vdW-DF2 erred by 12% and RPBE by 5%. They take the lowest calculated coverage, which can be below the measured one. In r²SCAN+rVV10, eight changes of a work function, ionisation energy or electron affinity were off by a mean 38% (0.51 eV, against a mark of 25%), and 11 of 12 measured signs were right. The largest error was 87% (2.6 eV), for O on diamond, where the search found a rebuilt layer that the real surface needn't have. No binding energy was checked on a semiconductor. Against nine measured enthalpies of reactions among main-group gases, the bare electronic energies were off by a mean 2% (0.16 eV) in r²SCAN+rVV10, 8% in RPBE, 5% in rev-vdW-DF2 and 2% in HSE06. Against four of tungsten's fluorides, which also lack spin–orbit coupling, r²SCAN+rVV10 overbound by a mean 7% (0.9 eV). Removal energies haven't been checked against measurements, and aren't etch rates. They can jump by several eV between coverages, with how well the hole heals. Of about 1,600 whose remaining atoms another calculation also reached, a fifth were over 10% lower with the rest in its lowest known form. RPBE's removal energies can be far below the others'. In one test each on Si, TiN and HfO₂, relaxing the slabs in RPBE at its own volume raised them by 1, 5 and 19% (up to 0.65 eV), which closed under a fifth of that difference. A second search, twice as hard and from another seed, ended over 0.05 eV a cell above or below the first in 3 of 78 plain overlayers, and in 33 of 76 rebuilt layers. Those 33 differed by a median 3% of the mean reaction energy (0.04 eV), and four by over 10%. On the same structures and one k-point, VASP differed from our DFT code by a mean 0.7% in both 173 reaction energies (0.01 eV) and 100 removal energies (0.03 eV). Lower structures can still have been missed. A rebuilt layer's shift of levels depends on the structure that its search ended in, which all the methods share. In 76 such layers a second search moved it by a mean 22% (0.24 eV) in r²SCAN+rVV10, and by up to 2 eV, with a change of sign. It moved 78 plain overlayers' shifts by a mean 4%, and seven of those by 0.05 to 0.5 eV.", "lowest_structure_in_r²SCAN+rVV10": "Back bonds broken in the cell: 7. Added atoms that lie beneath a neighbour: 0. Atoms other than H, N, O, S and halogens that lie over 1.2 Å from the starting places that they best match: 1 Ge (up to 2.3 Å) and 2 Si (up to 4.3 Å; 2 lifted by over 1.5 Å, and at most 2.4). Still whole: 0 of the 6 HCl. New bonds among the surface's own atoms: 1 Ge–Si.", "reaction_energies_eV (negative is downhill)": [{"reaction": "HCl(g) → HCl(surface, split or whole)", "mean_from_the_starting_surface": {"r²SCAN+rVV10": -0.92, "RPBE": -0.48, "rev-vdW-DF2": -0.83, "HSE06": -0.68}, "methods_on_its_sign": "they agree", "mean_from_4_to_6_in_the_cell": {"r²SCAN+rVV10": -0.92, "RPBE": -0.62, "rev-vdW-DF2": -0.85, "HSE06": -0.72}}], "taking_off_an_atom": {"about": "The energy to take one atom of the surface into the gas, alone or with ligands from within 5 Å. PET-MAD-S ranked up to 12 unlike atoms that have enough within that reach, mostly with only their own and the nearest others, and DFT relaxed what the easiest of those left behind. That had no further search, so each value is an upper bound on its reaction's energy in this cell. A lone atom was taken from a modified site. Bonds and moves are net changes, since a like atom can drop into the hole. Only these products were tried.", "from_this_surface": [{"leaves_as": "SiCl₃(g)", "its_unpaired_electrons_in_r²SCAN+rVV10": 1, "energy_eV": {"r²SCAN+rVV10": 2.96, "RPBE": 2.01, "rev-vdW-DF2": 2.89, "HSE06": 2.54}, "methods_on_the_sign": "they agree", "bonds_cut": {"Ge–Si": 1}, "its_ligands": "It had 3 of its 3 ligands already.", "atoms_tried": 4, "largest_move_of_the_rest_Å": 0.91}, {"leaves_as": "GeH₃(g)", "its_unpaired_electrons_in_r²SCAN+rVV10": 1, "energy_eV": {"r²SCAN+rVV10": 2.79, "RPBE": 1.95, "rev-vdW-DF2": 2.71, "HSE06": 2.46}, "methods_on_the_sign": "they agree", "bonds_cut": {"Ge–Ge": 1}, "its_ligands": "It had 3 of its 3 ligands already.", "atoms_tried": 6, "largest_move_of_the_rest_Å": 0.42}], "from_the_starting_surface": [{"leaves_as": "SiH(g)", "its_unpaired_electrons_in_r²SCAN+rVV10": 1, "energy_eV": {"r²SCAN+rVV10": 6.18, "RPBE": 5.19, "rev-vdW-DF2": 5.57, "HSE06": 5.98}, "methods_on_the_sign": "they agree", "bonds_cut": {"Ge–Si": 2, "Si–Si": 1, "Si–H": 1, "Ge–H": 1}, "net_bonds_gained_by_the_rest": {"Si–H": 1}, "its_ligands": "It had 1 of its 1 ligand, but by the net change it left 1 of those behind, and took 1 from other atoms.", "atoms_tried": 10, "largest_move_of_the_rest_Å": 1.93}, {"leaves_as": "GeH(g)", "its_unpaired_electrons_in_r²SCAN+rVV10": 1, "energy_eV": {"r²SCAN+rVV10": 5.93, "RPBE": 4.78, "rev-vdW-DF2": 5.34, "HSE06": 5.79}, "methods_on_the_sign": "they agree", "bonds_cut": {"Ge–Ge": 2, "Ge–Si": 1}, "its_ligands": "It had 1 of its 1 ligand already.", "atoms_tried": 10, "largest_move_of_the_rest_Å": 1.14, "with_the_rest_in_its_lowest_known_form": {"about": "Another calculation reached a lower structure of the remaining atoms, from another starting surface on the same held atoms. Getting there from this one may take several hops, which weren't calculated.", "energy_eV": {"r²SCAN+rVV10": 5.74, "RPBE": 4.57, "rev-vdW-DF2": 5.11, "HSE06": 5.59}}}], "gave_no_value": ["GeCl₄"]}, "the_modified_layer": {"about": "All in r²SCAN+rVV10, as means over each group. For the surface's own atoms, two numbers are the values before and after the modification. Bonds are judged by distance. A back bond joins two of the starting surface's atoms, other than H and terminal groups, and counts as broken once it's 25% longer or another atom has gone into it. ICOHP (more negative for a stronger covalent bond, and not a bond energy) and the bond order ICOBI come from our DFT code's own, still provisional projection, and compare only between bonds of the same elements. Bader's charges are left out where their basins are in doubt. Löwdin's depend on the projection, and show only trends. The starting surface already has atoms like the added ones, so which count as added, here and in the structure, goes only by matching their places, and differs from the net change. That also counts any contact that has only slipped across our limit for a bond, with hardly a move.", "added_atoms": [{"atoms": "6 Cl, bonded to 1 Si", "height_over_those_Å": 0.71, "Bader_charge_e": -0.77, "Löwdin_charge_e": -0.21, "Cl–Si": {"length_Å": 2.048, "ICOHP_eV": -7.31, "ICOBI": 0.89}}, {"atoms": "4 H, bonded to 1 Si", "height_over_those_Å": 0.79, "Bader_charge_e": -0.67, "Löwdin_charge_e": -0.06, "H–Si": {"length_Å": 1.493, "ICOHP_eV": -6.05, "ICOBI": 0.93}}, {"atoms": "2 H, bonded to 1 Ge", "height_over_those_Å": 0.56, "Bader_charge_e": -0.31, "Löwdin_charge_e": -0.04, "H–Ge": {"length_Å": 1.524, "ICOHP_eV": -6.1, "ICOBI": 0.95}}], "net_change_in_the_count_of_H_atoms, by_their_bonds_to_atoms_other_than_H": {"H on Ge": 3, "H on Si": 3}, "lowest_and_highest_added_atom_over_the_starting_top_Å": [-1.89, 1.85], "mean_distance_to_the_nearest_like_added_atom_Å": {"H": 3.01, "Cl": 3.3}, "the_surface's_atoms": [{"atoms": "2 Ge, bonded to 1 H of the added atoms", "rise_Å": 0.53, "Bader_charge_e": [0.1, 0.7], "change_of_Löwdin_charge_e": 0.16, "back_bonds_an_atom": {"before": 3.0, "kept": 1.5, "broken": 1.5}, "kept_back_bonds": {"to": "Ge, Si", "length_Å": [2.417, 2.387], "ICOHP_eV": [-5.29, -5.47], "ICOBI": [0.918, 0.949]}}, {"atoms": "2 lifted Si, bonded to 3 Cl of the added atoms", "rise_Å": 2.34, "Bader_charge_e": [0.81, 2.24], "change_of_Löwdin_charge_e": 0.76, "back_bonds_an_atom": {"before": 3.0, "kept": 1.0, "broken": 2.0}, "kept_back_bonds": {"to": "Ge", "length_Å": [2.451, 2.369], "ICOHP_eV": [-4.93, -5.6], "ICOBI": [0.903, 0.863]}}, {"atoms": "4 Si, bonded to 1 H of the added atoms", "rise_Å": 0.04, "Bader_charge_e": [0.5, 1.19], "change_of_Löwdin_charge_e": 0.11, "back_bonds_an_atom": {"before": 3.5, "kept": 2.2, "broken": 1.2, "new": {"Ge": 0.2}}, "kept_back_bonds": {"to": "Ge, Si", "length_Å": [2.38, 2.368], "ICOHP_eV": [-5.42, -5.53], "ICOBI": [0.924, 0.939]}}], "broken_back_bonds_in_the_cell": 7}, "levels_eV": {"about": "The edges are the highest filled and lowest empty levels on the mesh, from the vacuum over the top face. The whole slab's are often states of its untreated back, so the upper half's take only levels with a third or more of their weight above about the starting slab's middle, and can jump by 1 eV or more as a level crosses that share. They are a thin slab's, which may be surface states, and aren't the bulk's ionisation energy or electron affinity.", "edges": {"r²SCAN+rVV10": {"before": {"whole_slab": [-5.04, -3.58], "upper_half": [-5.04, -3.58]}, "after": {"whole_slab": [-5.59, -4.0], "upper_half": [-5.59, -4.0]}}, "HSE06": {"before": {"whole_slab": [-5.24, -3.4], "upper_half": [-5.24, -3.4]}, "after": {"whole_slab": [-5.83, -3.84], "upper_half": [-5.83, -3.84]}}}, "rise_of_the_vacuum_level_over_the_held_atoms'_potential": {"r²SCAN+rVV10": 0.52, "RPBE": 0.51, "rev-vdW-DF2": 0.51, "HSE06": 0.57}}, "other_structures": {"others_that_r²SCAN+rVV10_relaxed_to_within_0.01_to_0.2_eV_a_cell": 2, "some_with_other_sites_or_bonds (which needn't be the next lowest)": [{"r²SCAN+rVV10_energy_above_this_one_eV_a_cell": 0.08, "added_atoms": "6 Cl bonded to 1 Si; 3 H bonded to 1 Ge; 3 H bonded to 1 Si. Broken bonds of the surface's own: 9. New ones: 3."}, {"r²SCAN+rVV10_energy_above_this_one_eV_a_cell": 0.57, "added_atoms": "6 Cl bonded to 1 Si; 4 H bonded to 1 Si; 2 H bonded to 1 Ge. Broken bonds of the surface's own: 9. New ones: 3."}]}, "structure": {"about": "Relaxed in r²SCAN+rVV10, in Cartesian Å, and without its 48 deepest atoms.", "cell": [[11.067, 0.0, 0.0], [0.0, 11.067, 0.0], [0.0, 0.0, 30.0]], "added": ["Cl 6.98 2.04 14.45", "Cl 2.04 6.96 14.40", "Cl 10.13 3.08 14.36", "Cl 3.05 10.12 14.34", "Cl 5.20 7.72 13.67", "Cl 7.69 5.19 13.66", "H 3.85 5.56 12.31", "H 7.44 9.20 12.14", "H 1.16 4.31 11.75", "H 4.28 1.15 11.71", "H 1.44 1.48 11.05", "H 6.07 6.06 10.71"], "others": ["Si 8.30 3.24 13.45", "Si 3.25 8.30 13.43", "H 3.24 3.25 13.04", "H 10.58 5.91 12.49", "H 5.87 10.59 12.46", "H 5.56 3.76 12.30", "H 9.18 7.47 12.17", "Ge 4.09 4.07 12.07", "H 9.65 1.44 11.44", "H 1.48 9.66 11.41", "Si 0.18 5.34 11.29", "Si 5.30 0.17 11.25", "Ge 8.31 8.31 11.25", "Ge 8.59 2.54 11.21", "Ge 2.58 8.60 11.17", "H 10.55 10.54 10.71", "Ge 6.88 1.37 9.94", "Ge 1.36 6.89 9.94", "Si 9.67 9.67 9.87", "Si 6.94 6.94 9.87", "Ge 9.75 4.18 9.84", "Si 4.18 9.75 9.83", "Ge 3.57 3.57 9.78", "Si 1.84 1.84 9.65", "Si 5.55 8.31 8.55", "Si 8.28 5.55 8.52", "Ge 8.32 11.07 8.51", "Ge 11.06 8.31 8.51", "Ge 5.49 2.76 8.50", "Ge 2.70 5.45 8.50", "Si 2.81 0.03 8.46", "Si 0.07 2.81 8.42"]}, "beyond_DFT": {"method": "The RPA is exact exchange and the random-phase approximation's correlation on PBEsol's orbitals, in our DFT code, as single points without spin on the r²SCAN+rVV10 structures, and rSE adds renormalised single excitations. The slabs have one shifted k-point, or 2×2 where that needed a large correction, and 10 Å or more of vacuum, and the response a cutoff of 200 eV, with our DFT code's own corrections for the mesh and that cutoff. A 2×2 mesh moved three such energies by at most 2%, and six with large corrections by 1 to 22% (about 0.02 eV at most). 400 eV moved three on Si(100) by about 1%. These values haven't been checked against measurements.", "k_mesh": "1×1", "reaction": "HCl(g) → HCl(surface, split or whole)", "mean_from_the_starting_surface_eV": {"RPA": -0.77, "RPA+rSE": -0.93}}, "run_times": ["r²SCAN+rVV10 relaxation of the starting surface in our DFT code, with other functionals' single points (80 atoms): 508 s on 16 vCPUs (AMD EPYC).", "r²SCAN+rVV10 relaxations of a gas in our DFT code, with other functionals' single points, 5 runs (2 to 4 atoms): 227 to 682 s each on 8 vCPUs (AMD EPYC).", "relaxations with the treatment undone, on the learned potential PET-MAD-S (1.6): 20 s on 16 vCPUs (Intel Xeon 6975P-C).", "r²SCAN+rVV10 relaxations of the surfaces that products leave behind, in our DFT code, with other functionals' single points, 4 runs (78 to 88 atoms): 1,415 to 5,459 s each on 16 vCPUs (AMD EPYC, Intel Xeon 6975P-C).", "HSE06 single points in our DFT code, from r²SCAN+rVV10's states (80 atoms): 94 s on one H200.", "HSE06 single points in our DFT code, from r²SCAN+rVV10's states, 2 runs (78 to 92 atoms): 52 to 112 s each on one H100.", "basin hopping on the learned potentials PET-MAD-XS and PET-MAD-S (1.6), 4 runs (92 atoms): 1,950 to 3,822 s each on 16 vCPUs (AMD EPYC, Intel Xeon).", "random changes to structures, with no calculation: 8 s on 4 vCPUs (AMD EPYC).", "relaxations with a learned potential, and not DFT, 5 runs (92 atoms): 1 to 22 s each on one shared H100.", "r²SCAN+rVV10 relaxations of a coverage's candidates in our DFT code, with other functionals' single points, 2 runs (92 atoms): 1,570 to 2,174 s each on 16 vCPUs (AMD EPYC, Intel Xeon 6975P-C).", "a look for atoms to remove, on the learned potential PET-MAD-S (1.6): 67 s on 16 vCPUs (Intel Xeon).", "the RPA on PBEsol's orbitals, in our DFT code, 3 runs (2 to 92 atoms): 12 to 69 s each on one H100."]}